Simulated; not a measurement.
{"formula": "C13H12ClN3O3", "space_group": "Cc", "property": "spin–orbit splittings at the band edges", "method": {"name": "r²SCAN with spin–orbit coupling", "program": "dft", "known_error": "In our tests on 11 semiconductors with no atom heavier than tellurium, r²SCAN's split-off energies were typically 5% under the measured ones (in Carrier and Wei, arXiv:cond-mat/0403409), while its gaps are usually too narrow, and its spin splittings have had only one test against measurement (Sakano et al., arXiv:1205.3005)."}, "notes": ["The bands, and so the gap, were made self-consistent with spin–orbit coupling, with no atom moved.", "Coordinates of k are in the reciprocal axes of the conventional cell.", "The remaining notes are on the crystal's structure and ground state.", "In a crystal of molecules, the gap in r²SCAN+rVV10 was typically 35 to 45% narrower than by G₀W₀ in our tests."], "values": {"r²SCAN_gap_without_the_coupling_eV": 2.57, "r²SCAN_gap_with_the_coupling_eV": 2.57, "valence_top_at": "near k = (0.67, 0, 0.33)", "conduction_bottom_at": "near k = (0.33, 0.5, −0.08)", "valence_spin_splitting_meV": 0, "conduction_spin_splitting_meV": 0, "conduction_spin_splitting_coefficient_α_eV_Å": "under 0.05"}, "structure": {"cell": {"a": 27.54, "b": 3.658, "c": 12.144, "beta": 91.17}, "sites": [["C", "4a", 0, -0.0023, 0], ["C", "4a", -0.0011, 0.0599, 0.6132], ["C", "4a", 0.0404, 0.0274, 0.1737], ["C", "4a", 0.0769, 0.2167, 0.0052], ["C", "4a", 0.0806, 0.1644, 0.1189], ["C", "4a", 0.1241, 0.2743, 0.1849], ["C", "4a", 0.2448, 0.4411, 0.1158], ["C", "4a", 0.2888, 0.3933, 0.6576], ["C", "4a", 0.2932, 0.2616, 0.7666], ["C", "4a", 0.3284, 0.3543, 0.5878], ["C", "4a", 0.3362, 0.0979, 0.8032], ["C", "4a", 0.3709, 0.1869, 0.6237], ["C", "4a", 0.3745, 0.0589, 0.7317], ["H", "4a", 0.0421, -0.0126, 0.2624], ["H", "4a", 0.1061, 0.3349, 0.9583], ["H", "4a", 0.1619, 0.2242, 0.3814], ["H", "4a", 0.1688, 0.1542, 0.0523], ["H", "4a", 0.2122, 0.0469, 0.403], ["H", "4a", 0.2285, 0.4146, 0.7951], ["H", "4a", 0.2439, 0.3526, 0.0302], ["H", "4a", 0.3249, 0.4609, 0.5046], ["H", "4a", 0.3388, -0.002, 0.8871], ["H", "4a", 0.4008, 0.1532, 0.5682], ["H", "4a", 0.4072, 0.0774, 0.2607], ["H", "4a", 0.4669, 0.3313, 0.1516], ["O", "4a", 0.1211, 0.3673, 0.2822], ["O", "4a", 0.1844, 0.1447, 0.4407], ["O", "4a", 0.256, 0.2933, 0.8368], ["N", "4a", 0.0369, 0.1345, 0.9466], ["N", "4a", 0.1663, 0.2741, 0.1292], ["N", "4a", 0.2071, 0.4137, 0.1773], ["Cl", "4a", 0.4492, 0.3821, 0.9191]], "relaxed_in": "r²SCAN+rVV10", "starting_structure": "a measured one from the Crystallography Open Database"}, "ground_state": {"method": "r²SCAN+rVV10", "program": "dft", "energy_above_hull_meV_per_atom": 274, "magnetic_order": "none"}, "notes_on_the_results": {"notes": ["Without the coupling, neither edge is a threefold level that lies clear of the other bands, so no split-off energy is given.", "Spins at the valence edge: the band's two branches lie within 1 meV of each other. The edge lies 0.116 Å⁻¹ from the zone-boundary point k = (1, 0, −0.5), where time reversal makes them meet, and 2.0 meV higher than the band there. That is more than the splitting, so the edge has been moved by something else, and no linear coefficient describes it.", "Spins at the conduction edge: the band's two branches lie within 1 meV of each other. Near the zone-boundary point k = (0.5, 0.5, 0) they have no splitting that is linear in k, or one with a coefficient under 0.05 eV Å.", "The remaining notes are on the crystal's structure and ground state.", "Its volume ends 7% smaller than in the measured structure from which it began. The calculation leaves out thermal and zero-point expansion."]}, "run_times": {"this_property": ["r²SCAN single point, 2 runs (64 atoms): 25 s (40 k-points) and 49 s (80 k-points) on 16 vCPUs (Intel Xeon).", "r²SCAN single point with band energies, 2 runs (64 atoms, 40 k-points): 30 s (bands at 13 k-points) and 67 s (bands at 62 k-points) on 16 vCPUs (Intel Xeon).", "r²SCAN+SOC single point with band energies (64 atoms, 40 k-points, with a search for the band edges over many further k-points): 3.0 min on 16 vCPUs (Intel Xeon).", "Together these used 94 vCPU-minutes."]}}